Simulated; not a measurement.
{"formula": "TiNb15", "space_group": "Pm-3m", "property": "electric field gradients and quadrupole couplings", "method": {"name": "r²SCAN", "program": "dft", "known_error": "In our tests on 74 crystals, none a known magnet or with a U, 83 quadrupole couplings lay typically 10% from the measured ones, but small ones can be far off, and in four salts with nearly degenerate d orbitals Fe's Mössbauer splittings were mostly 1.6 to 3 times too large."}, "notes": ["Vzz at other sites: Ti 0 by symmetry.", "The gradients are those of the magnetic state, whose order, uneven filling of the orbitals or slight distortion can give a site a gradient or an asymmetry that the structure's symmetry forbids. An NQR line leaves out the hyperfine field of that order, which would split it."], "caution": "Some of these results are doubtful; see the notes after them.", "structure": {"cell": {"a": 6.601}, "sites": [["Ti", "1a", 0, 0, 0], ["Nb", "1b", 0.5, 0.5, 0.5], ["Nb", "3c", 0, 0.5, 0.5], ["Nb", "3d", 0.5, 0, 0], ["Nb", "8g", 0.2508, 0.2508, 0.2508]], "relaxed_in": "r²SCAN", "starting_structure": "a calculated one from the Open Quantum Materials Database"}, "values": {"sites": null}, "ground_state": {"method": "r²SCAN", "program": "dft", "energy_above_hull_meV_per_atom": 9, "magnetic_order": "antiferromagnetic", "kind_of_order_is_decided_in_this_method": false}, "notes_on_the_results": {"notes": ["The gradients are for atoms at rest. Vzz is the tensor's principal value of largest size, in 10²¹ V/m², and η its asymmetry. C_Q is the size of eQVzz/h, for ⁹³Nb, which has spin 9/2 and Q = −320 mb (Stone, IAEA, INDC(NDS)-0833, 2021). A site's number counts its element's sites in the structure's order. None is given as a value, since a gradient at Nb didn't settle.", "Nb1 has no gradient.", "At Nb2, Vzz = +1.55 along ⟨100⟩ and η = 0, so ⁹³Nb has C_Q = 12.0 MHz and its highest NQR line at 2.00 MHz. A coarser mesh of k-points changes it by 7%.", "The gradient at Nb3 didn't settle, since its Vzz of about +0.51 changes by 0.40 on a coarser mesh of k-points.", "At Nb4, Vzz = +1.47 along ⟨111⟩ (along its bonds to Nb and Ti) and η = 0, so ⁹³Nb has C_Q = 11.4 MHz and its highest NQR line at 1.89 MHz. A coarser mesh of k-points changes it by 10%.", "By Löwdin's projections, Nb2's d orbitals hold 4.36 electrons, and dxy + dx²−y² − (dxz + dyz)/2 − dz² is −0.01, with z along the axis of Vzz; Nb4's d orbitals hold 4.36 electrons, and dxy + dx²−y² − (dxz + dyz)/2 − dz² is 0.00, with z along the axis of Vzz. These counts move charge from anions to cations, so they compare only between sites with like neighbours, and to about 0.03 electron. A positive imbalance makes Vzz more positive, but uneven p orbitals, which aren't counted, often outweigh it.", "At another element's site that isn't called unsure, a coarser mesh of k-points may change the gradient by up to a quarter, or by 0.04 × 10²¹ V/m² where it is small.", "The remaining notes are on the crystal's structure and ground state.", "The magnetic order is undecided, since the lowest states are too close to rank with confidence. DFT often gives a metal weak moments that the real one lacks, so this one's may not be real."]}, "run_times": {"this_property": ["r²SCAN single point with electric field gradients, 2 runs (32 atoms, spin-polarised): 30 s (6×6×6 k-mesh) and 43 s (5×5×5 k-mesh) on 16 vCPUs.", "r²SCAN single point (32 atoms, 7×7×7 k-mesh, spin-polarised): 46 s on 16 vCPUs (AMD EPYC).", "Together these used 32 vCPU-minutes."]}}